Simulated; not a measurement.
{"formula": "SrPt2GaGe", "space_group": "P4/nmm", "property": "relaxed structure and formation energy", "method": {"name": "r²SCAN", "program": "our DFT code", "known_error": "On alloys and other crystals with few anions or none in our tests, it missed measured formation enthalpies by 0.05 eV per atom and volumes by 1.5% on average. Its competing phases and elements may have used any of our builds. Put on one zero, their energies agreed within 0.13 meV per atom in nine of ten, but about one magnetic run in fifty ended in another state."}, "notes": ["A learned potential took the relaxation's first steps, and DFT finished it. No distortion of lower symmetry was looked for, except any that an order of spins or orbitals brings, so the crystal may be unstable against one.", "The values with spin–orbit coupling rest on a further run, with no atom moved. All the others leave it out. In our tests on six compounds, our DFT code and VASP differed by 0.01 eV per atom on average in the coupling's effect on the formation energy.", "The hull is built from a list of measured and predicted phases of these elements, in the same method. Most of those were relaxed by a learned potential and then loosely by DFT, which in a few left the potential's cell as it was.", "In our tests the cohesive energies of 22 transition metals missed by 0.4 eV per atom on average, and a compound carries its elements' errors in proportion.", "The states at the Fermi level are averaged over about 0.1 eV.", "A label such as Pt1 counts that element's sites, in the structure's order.", "The formation energy is relative to fcc Sr (ferromagnetic in r²SCAN, unlike the real metal; the moments lower that metal by about 8 meV per Sr atom), fcc Pt, α-Ga and diamond Ge."], "caution": "Some of these results are doubtful; see the notes after them.", "values": {"formation_energy_eV_per_atom": -0.881, "energy_above_hull_meV_per_atom": 15, "cohesive_energy_eV_per_atom": 4.86, "band_gap_eV": 0.0, "states_at_fermi_level_per_eV_per_atom": 0.42, "unenhanced_sommerfeld_coefficient_mJ_per_K2_per_mol_of_atoms": 0.99, "density_g_per_cm3": 10.42, "volume_Å3_per_atom": 19.77, "magnetic_order": "none", "formation_energy_with_spin_orbit_eV_per_atom": -0.857, "band_gap_with_spin_orbit_eV": 0.0, "states_at_fermi_level_with_spin_orbit_per_eV_per_atom": 0.44, "dimensions_of_bonding": 3, "is_polar": false, "nearest_neighbours_Å": {"Pt–Ge": 2.53, "Pt–Ga": 2.54, "Sr–Pt": 3.34}, "neighbours": {"Sr": "8 Pt (4 at 3.34 and 4 at 3.40 Å), 4 Ge at 3.34 Å and 4 Ga at 3.39 Å", "Pt1": "4 Ga at 2.55 Å, 4 Pt at 3.15 Å and 4 Sr at 3.34 Å", "Pt2": "4 Ge at 2.53 Å, 1 Ga at 2.54 Å and 4 Sr at 3.40 Å", "Ga": "5 Pt (1 at 2.54 and 4 at 2.55 Å) and 4 Sr at 3.39 Å", "Ge": "4 Pt at 2.53 Å, 4 Ge at 3.15 Å and 4 Sr at 3.34 Å"}, "shortest_distances_of_other_pairs_Å": {"Ga–Ga": 4.0}, "lowest_mixture_of_other_formulas": [{"formula": "SrPt2Ga2", "space_group": "P4/nmm", "share_of_atoms": 0.5, "formation_energy_eV_per_atom": -0.935, "structure_is_from": "Alexandria"}, {"formula": "SrPt2Ge2", "space_group": "P2_1/c", "share_of_atoms": 0.5, "formation_energy_eV_per_atom": -0.858, "structure_is_by_analogy": true}], "energy_above_that_mixture_meV_per_atom": 15}, "structure": {"origin_choice": 2, "cell": {"a": 4.453, "c": 9.971}, "sites": [["Sr", "2c", 0.25, 0.25, 0.2497], ["Pt", "2a", 0.75, 0.25, 0], ["Pt", "2c", 0.25, 0.25, 0.6212], ["Ga", "2c", 0.25, 0.25, 0.8763], ["Ge", "2b", 0.75, 0.25, 0.5]], "relaxed_in": "r²SCAN", "before_relaxation": {"source": "a calculated one from the Open Quantum Materials Database", "space_group": "P4/nmm", "origin_choice": 2, "cell": {"a": 4.48, "c": 10.083}, "sites": [["Sr", "2c", 0.25, 0.25, 0.2489], ["Pt", "2a", 0.75, 0.25, 0], ["Pt", "2c", 0.25, 0.25, 0.6232], ["Ga", "2c", 0.25, 0.25, 0.8765], ["Ge", "2b", 0.75, 0.25, 0.5]]}}, "notes_on_the_results": {"notes": ["In a separate calculation of its elastic constants at 0 K, a strain lowered the structure's energy, so it came out mechanically unstable. These values are for it undistorted.", "Another structure of this formula, one from OQMD in space group P4/nmm too but with its atoms arranged differently, lies 15 meV per atom below the crystal. That structure has a formation energy of −0.896 eV per atom and 19.7 Å³ per atom, and is listed with 10 atoms in its primitive cell. On its own mesh of k-points, that structure's gap is zero in r²SCAN.", "No lower state came from starting with parallel or opposed spins."]}, "run_times": {"relaxation_and_ground_state": ["The learned potential PET-MAD, first guess at the structure, which DFT may not use (10 atoms): 13 s on 4 vCPUs (AMD EPYC).", "Our DFT code, r²SCAN single point, 9 runs (10 atoms): from 11 s (196 k-points, light settings) to 50 s (192 k-points, spin-polarised, light settings) on 4 vCPUs (Intel Xeon), summing to 4.2 min.", "Our DFT code, r²SCAN single point, 3 runs (20 atoms, spin-polarised, light settings): from 10 s (98 k-points) to 18 s (96 k-points) on 16 vCPUs (AMD EPYC), summing to 43 s.", "Our DFT code, r²SCAN relaxation (10 atoms, 196 k-points, 5 steps): 9 s on 16 vCPUs (AMD EPYC).", "Our DFT code, r²SCAN single point with band energies (10 atoms, 256 k-points, bands at 115 k-points): 7 s on 16 vCPUs (AMD EPYC).", "Our DFT code, r²SCAN single point with density of states (10 atoms, 147 k-points, 1,176-point k-mesh for the density of states): 6 s on 16 vCPUs (AMD EPYC).", "Our DFT code, r²SCAN+SOC single point with density of states (10 atoms, 147 k-points, 1,176-point k-mesh for the density of states): 22 s on 16 vCPUs (AMD EPYC).", "Together these used 41 vCPU-minutes."]}}